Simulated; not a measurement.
{"material": "amorphous In₇₁Sn₁₈Mg₆Ga₅ oxide", "family": "amorphous oxide semiconductors", "design": {"base": "In", "second": "Mg", "second_percent": 6, "third": "Sn", "third_percent": 18, "fourth": "Ga", "fourth_percent": 5}, "nominal_atomic_percent": {"Ga": 1.95, "In": 27.73, "Mg": 2.34, "O": 60.94, "Sn": 7.03}, "method": "The learned potential PET-MAD-S 1.6 cooled 6 melts of about 101 atoms (starting temperature 3200 to 3600 K) at 70 to 240 K/ps, with its pressure corrected to DFT's, to 45% of their starting temperature, and then to 300 K in a few ps. r²SCAN+rVV10 then relaxed each glass's atoms and volume at 0 K. Springs kept the hot anions from pairing. So fast a quench leaves more disorder than a real glass has, and the composition may really crystallise or unmix. VASP then calculated the cells in r²SCAN+rVV10 at one k-point, without spin. A cell counts as relaxed if no force is over 0.15 eV/Å. A learned potential proposes how the ions follow a strain or a field, and directions in which it slides are pinned. That can leave one cell's modulus a fifth too high. The moduli are Voigt's averages, an upper bound. Neighbours are counted within 1.32 times the cation's usual distance to its three nearest anions, and their means are over the cations. The mean bond length averages each kind of bond's median. The formation energy is from the elements' crystals and molecules, whose runs had their own cutoff and k-meshes, with no correction. The electrons' responses are plain r²SCAN's. ε∞ is from our DFT code, by perturbation theory on a 3×3×3 mesh, with the cells as VASP had relaxed them. The ions' part of κ is VASP's, with Born charges from a finite field at one k-point. The spectrum is VASP's, of independent electrons on a 3×3×3 mesh, with the empty bands raised by HSE06's shift. Tauc's line is fitted where α is 30,000 to 200,000 per cm, and no gap is given where it ends well below the cells' lowest transitions. The index is at 633 nm, from our DFT code's ε∞, with that spectrum's dispersion.", "check_against_measurements": {"summary": "Against measurements on dense films and bulk glasses of oxides and oxynitrides, this method's mean error, and its root-mean-square error in a change, were: density 1% low and 5% (45 cases); Young's modulus 18% low and 21% (29 cases); index 1% high and 3% (34 cases); dielectric constant κ 3% low and 37% (76 cases); Tauc gap 13% low and 23% (31 cases, and 1 with no value). Over amorphous materials of all sorts, they were 1% high and 2% for 50 bond lengths, and 1% high and 13% for 53 coordination numbers. No formation energy or thermal conductivity was compared. Those cases had ε∞ from VASP's finite field at one k-point, so the index and κ with our DFT code's ε∞ haven't been compared with measurements.", "properties": {"density": {"bar": "met", "least_change_taken_as_resolved": "12%"}, "Young's modulus": {"bar": "missed, with an error in a change of 21% (23% among films), against a bar of 11% and 64% for predicting no change", "least_change_taken_as_resolved": "26%"}, "refractive index": {"bar": "missed, with an error in a change of 4.1% among films, against a bar of 3.5% and 19% for predicting no change", "least_change_taken_as_resolved": "7%"}, "dielectric constant κ": {"bar": "missed, with an error in a change of 37% (45% among films), against a bar of 15% and 90% for predicting no change", "least_change_taken_as_resolved": "57%"}, "mean bond length": {"bar": "missed, with an error in a change of 2.7% among films, against a bar of 2% and 22% for predicting no change", "least_change_taken_as_resolved": "4%"}, "mean coordination number": {"bar": "missed, with an error in a change of 13% (15% among films), against a bar of 10% and 69% for predicting no change", "least_change_taken_as_resolved": "17%"}}}, "density_g_per_cm3": {"mean": 6.689, "standard_error": 0.045, "cells": 6}, "youngs_modulus_gpa": {"mean": 115.986, "standard_error": 4.469, "cells": 6}, "refractive_index": {"mean": 2.158, "standard_error": 0.004, "cells": 4}, "static_dielectric_constant": {"mean": 16.857, "standard_error": 0.95, "cells": 4}, "mean_coordination": {"mean": 5.678, "standard_error": 0.032, "cells": 6}, "mean_bond_length_angstrom": {"mean": 2.128, "standard_error": 0.001, "cells": 6}, "formation_energy_ev_per_atom": {"mean": -1.853, "standard_error": 0.007, "cells": 6}, "reuss_lower_bound_on_youngs_modulus_gpa": 108.006, "neighbours": {"Ga": {"O": {"number": 4.833, "median_distance_angstrom": 1.921}}, "In": {"O": {"number": 5.732, "median_distance_angstrom": 2.162}}, "Mg": {"O": {"number": 5.214, "median_distance_angstrom": 2.052}}, "O": {"Ga": {"number": 0.158, "median_distance_angstrom": 1.921}, "In": {"number": 2.617, "median_distance_angstrom": 2.162}, "Mg": {"number": 0.198, "median_distance_angstrom": 2.052}, "Sn": {"number": 0.668, "median_distance_angstrom": 2.07}}, "Sn": {"O": {"number": 5.857, "median_distance_angstrom": 2.07}}}, "notes_on_the_results": {"remarks": ["2 of the 6 melts showed Bragg peaks at first, and ended amorphous only when cooled again, faster.", "HSE06's highest filled and lowest empty levels at Γ, which may be a defect's, lie 2.30, 2.24, 2.28, 2.10 eV apart in the cells. It puts the six levels on each side of the gap 1.07 eV further apart, on average, than r²SCAN does.", "No Tauc gap is given, since the fitted line ends below the cells' lowest transitions.", "The cells' own indices are 2.148, 2.164, 2.157, 2.163, and those cells' mean density is 6.700 g/cm³."]}, "run_times": ["r²SCAN response to a field in our DFT code, 4 runs (100 to 102 atoms): 28 to 35 s each on one H100."]}